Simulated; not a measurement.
{"formula": "PbFe(TeO3)2", "space_group": "C2/c", "property": "band gap", "method": {"name": "HSE06, without phonons or spin–orbit coupling, but for the values that name the coupling", "program": "dft", "known_error": "In our tests on 44 magnetic insulators of 3d metals, HSE06 missed the measured gap, mostly an edge of absorption, by 0.7 eV on average, and was usually too wide."}, "notes": ["The least direct gap is taken within one spin.", "That is with the moments along c, and is only an estimate, since a magnet's band edges may be other states in the two methods.", "Coordinates of k are in the reciprocal axes of the conventional cell.", "The remaining notes are on the crystal's structure and ground state.", "r²SCAN+U+rVV10 can choose the wrong magnetic order, or give one to a crystal that really has none."], "caution": "The crystal's structure or ground state is in some doubt; see the notes after the results.", "structure": {"cell": {"a": 9.29, "b": 12.361, "c": 5.969, "beta": 97.62}, "sites": [["Pb", "4e", 0, 0.1228, 0.25], ["Fe", "4e", 0, 0.736, 0.25], ["Te", "8f", 0.205, 0.4009, 0.2294], ["O", "8f", 0.1016, 0.2911, 0.0518], ["O", "8f", 0.1553, 0.1879, 0.61], ["O", "8f", 0.1768, 0.0423, -0.0271]], "relaxed_in": "r²SCAN+U+rVV10 (U = 2.5 eV on Fe)", "starting_structure": "a calculated one from the Alexandria database"}, "values": {"band_gap_eV": 2.37, "gap_type": "indirect", "valence_top_at": "zone-boundary point k = (0.5, 0.5, −0.5)", "conduction_bottom_at": "Γ", "least_direct_gap_eV": 2.43, "least_direct_gap_at": "Γ", "band_gap_with_spin_orbit_eV": 2.32, "sizes_of_the_largest_moments_within_atomic_spheres_μB": {"Fe": 3.33}}, "ground_state": {"method": "r²SCAN+U+rVV10", "program": "dft", "energy_above_hull_meV_per_atom": 107, "band_gap_eV": 1.86, "band_gap_with_spin_orbit_eV": 1.81, "magnetic_order": "ferromagnetic", "kind_of_order_is_decided_in_this_method": false}, "notes_on_the_results": {"notes": ["Both edges belong to the minority spin.", "The gap with spin–orbit coupling is HSE06's, less the 0.05 eV that the coupling takes from the gap in r²SCAN+U+rVV10 on this structure.", "The remaining notes are on the crystal's structure and ground state.", "The crystal's strongest bonds, judged by their lengths, formed layers before its relaxation, and now form a three-dimensional network.", "The magnetic order is undecided, since the lowest states are too close to rank with confidence.", "The gap depends on the order: in r²SCAN+U+rVV10 and on the same k-points, another state, with opposed spins and no net moment, has a gap that is 0.05 eV wider."]}, "run_times": {"this_property": ["HSE06 single point with band energies (20 atoms, 24 k-points, bands at 6 k-points, spin-polarised): 2.0 min on 16 vCPUs (Intel Xeon)."]}}